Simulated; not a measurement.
{"formula": "TaMnRuAl", "space_group": "P4mm", "property": "relaxed structure and formation energy", "method": {"name": "r²SCAN", "program": "dft", "known_error": "On magnetic metals in our tests, it missed measured formation enthalpies by 0.08 eV per atom and volumes by 2% on average. Its competing phases and elements may have used any of our builds. Put on one zero, their energies agreed within 0.13 meV per atom in nine of ten, but about one magnetic run in fifty ended in another state."}, "notes": ["A learned potential took the relaxation's first steps, and DFT finished it. No distortion of lower symmetry was looked for, except any that an order of spins or orbitals brings, so the crystal may be unstable against one.", "The values with spin–orbit coupling rest on a further run, with no atom moved and the spins started along c. All the others leave it out.", "The hull is built from a list of measured and predicted phases of these elements, in the same method. Most of those were relaxed by a learned potential and then loosely by DFT, which in a few left the potential's cell as it was.", "In our tests the cohesive energies of 22 transition metals missed by 0.4 eV per atom on average, and a compound carries its elements' errors in proportion.", "The states at the Fermi level are averaged over about 0.1 eV.", "Our list of phases has no other structure of this formula, so none was compared.", "r²SCAN can give a metal moments that are too large, or that the real one lacks, and can choose the wrong order."], "caution": "Some of these results are doubtful; see the notes after them.", "structure": {"cell": {"a": 3.094, "c": 6.024}, "sites": [["Ta", "1a", 0, 0, 0], ["Mn", "1b", 0.5, 0.5, 0.2548], ["Ru", "1b", 0.5, 0.5, 0.7417], ["Al", "1a", 0, 0, 0.4986]], "relaxed_in": "r²SCAN", "before_relaxation": {"source": "a calculated one from the Alexandria database", "space_group": "P4mm", "cell": {"a": 3.081, "c": 5.984}, "sites": [["Ta", "1a", 0, 0, 0], ["Mn", "1b", 0.5, 0.5, 0.2422], ["Ru", "1b", 0.5, 0.5, 0.7302], ["Al", "1a", 0, 0, 0.4835]]}}, "values": {"formation_energy_eV_per_atom": -0.417, "energy_above_hull_meV_per_atom": 120, "cohesive_energy_eV_per_atom": 5.69, "band_gap_eV": 0.0, "states_at_fermi_level_per_eV_per_atom": 0.43, "unenhanced_sommerfeld_coefficient_mJ_per_K2_per_mol_of_atoms": 1.01, "density_g_per_cm3": 10.48, "volume_Å3_per_atom": 14.42, "magnetic_order": "antiferromagnetic", "kind_of_order_is_decided_in_this_method": true, "net_moment_μB_per_formula_unit": 0.0, "formation_energy_with_spin_orbit_eV_per_atom": -0.422, "band_gap_with_spin_orbit_eV": 0.0, "states_at_fermi_level_with_spin_orbit_per_eV_per_atom": 0.43, "dimensions_of_bonding": 3, "is_polar": true, "nearest_neighbours_Å": {"Ru–Al": 2.63, "Mn–Al": 2.64, "Ta–Mn": 2.67}, "neighbours": {"Ta": "4 Mn at 2.67 Å, 4 Ru at 2.68 Å, 2 Al at 3.00 and 3.02 Å and 4 Ta at 3.09 Å", "Mn": "4 Al at 2.64 Å, 4 Ta at 2.67 Å, 2 Ru at 2.93 and 3.09 Å and 4 Mn at 3.09 Å", "Ru": "4 Al at 2.63 Å, 4 Ta at 2.68 Å, 2 Mn at 2.93 and 3.09 Å and 4 Ru at 3.09 Å", "Al": "4 Ru at 2.63 Å, 4 Mn at 2.64 Å, 2 Ta at 3.00 and 3.02 Å and 4 Al at 3.09 Å"}, "lowest_mixture_of_other_formulas": [{"formula": "Ru2TaAl", "space_group": "Fm-3m", "share_of_atoms": 0.5, "formation_energy_eV_per_atom": -0.833, "structure_is_from": "the Materials Project"}, {"formula": "Ta2Mn3Al", "space_group": "P6_3/mmc", "share_of_atoms": 0.375, "formation_energy_eV_per_atom": -0.214, "structure_is_by_analogy": true}, {"formula": "MnAl", "space_group": "P4/mmm", "share_of_atoms": 0.125, "formation_energy_eV_per_atom": -0.324, "structure_is_from": "the Materials Project"}], "energy_above_that_mixture_meV_per_atom": 120}, "notes_on_the_results": {"notes": ["The formation energy is relative to bcc Ta, antiferromagnetic δ-Mn (lower in r²SCAN than its usual form), hcp Ru and fcc Al.", "In its magnetic order, a distortion strains the crystal by up to 0.4%, which is averaged out in the structure that is given."]}, "run_times": {"relaxation_and_ground_state": ["The learned potential PET-OMat, first guess at the structure, which DFT may not use (4 atoms): 10 s on 4 vCPUs (AMD EPYC).", "r²SCAN single point, 13 runs: from 9 s (4 atoms, 512 k-points, light settings) to 48 s (8 atoms, 256 k-points, spin-polarised, light settings) on 4 vCPUs (Intel Xeon), summing to 7.0 min.", "r²SCAN single point, 3 runs (spin-polarised): from 42 s (8 atoms, 2,048 k-points) to 5.3 min (16 atoms, 1,024 k-points) on 16 vCPUs (Intel Xeon), summing to 6.8 min.", "r²SCAN relaxation, 2 runs (4 atoms, spin-polarised): 33 s (648 k-points, 6 steps) and 33 s (576 k-points, 8 steps) on 4 vCPUs (Intel Xeon).", "r²SCAN relaxation, 7 runs (spin-polarised): from 20 s (4 atoms, 3,600 k-points, 3 steps) to 44 s (16 atoms, 168 k-points, 7 steps) on 16 vCPUs (Intel Xeon), summing to 3.6 min.", "r²SCAN single point, 3 runs (spin-polarised, light settings): from 42 s (4 atoms, 512 k-points) to 88 s (16 atoms, 128 k-points) on 4 vCPUs (Intel Xeon), summing to 2.9 min.", "r²SCAN single point with band energies (8 atoms, 2,048 k-points, bands at 296 k-points, spin-polarised): 90 s on 16 vCPUs (Intel Xeon).", "r²SCAN single point with density of states (8 atoms, 150 k-points, 1,200-point k-mesh for the density of states, spin-polarised): 25 s on 16 vCPUs (Intel Xeon).", "r²SCAN+SOC single point with density of states (8 atoms, 150 k-points, 1,200-point k-mesh for the density of states): 30 s on 16 vCPUs (Intel Xeon).", "Together these used 4.2 vCPU-hours."]}}